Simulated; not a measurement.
{"formula": "BaZnBi2", "space_group": "I4/mmm", "property": "optical response and colour of a metal", "method": {"name": "r²SCAN+rVV10", "program": "dft", "known_error": "In our tests on 21 metals, its reflectance near 633 nm missed the measured one by 4 percentage points in the median, but by 19 to 28 in copper, TiN and AuAl₂, and in an earlier test by 38 in VN."}, "notes": ["The spectrum is that of independent particles, without local fields or spin–orbit coupling. The free electrons' damping isn't calculated, but taken as 0.1 eV. The transitions between bands are smeared by 0.1 eV, and their lifetimes, which would smooth peaks and dips, are left out.", "A reflectance is a flat surface's at normal incidence, and the colour is that of its mirror reflection in daylight. They and ε are means over polarisations. The film is free-standing and has that mean ε, and the sunlight is AM1.5G. The sphere is far smaller than the wavelength, and a value for a range is a mean over photon energy.", "The lowest plasmon is taken as the first energy at which ε₁ rises through zero with an ε₂ under 2, or under 5 if that zero is sharp. The strongest peak of energy loss can lie far higher. Over 8 eV ε₁ often grazes zero, so the plasmon can be many eV wide, and another zero could have counted. Its energy hasn't been tested against measurement."], "structure": {"cell": {"a": 4.607, "c": 23.813}, "sites": [["Ba", "4e", 0, 0, 0.1196], ["Zn", "4d", 0, 0.5, 0.25], ["Bi", "4c", 0, 0.5, 0], ["Bi", "4e", 0, 0, 0.3197]], "relaxed_in": "r²SCAN+rVV10", "starting_structure": "a calculated one from the Materials Project"}, "values": {"unscreened_plasma_energy_of_free_electrons_eV": 3.69, "least_unscreened_plasma_energy_over_polarisations_eV": 0.65, "polarisation_of_plasmon_and_onset": "across c", "lowest_plasmon_eV": 11.51, "interband_onset_eV": null, "reflectance_percent": {"450 nm": 53, "550 nm": 39, "633 nm": 37, "650 nm": 36}, "permittivity_at_633_nm": {"ε1": 11, "ε2": 8.9}, "interband_ε2": {"0.5 eV": 20, "0.75 eV": 10, "1 eV": 3.8, "1.25 eV": 3.1, "1.5 eV": 4.1, "2 eV": 9.1, "3 eV": 15, "5 eV": 8.7}, "colour_CIELAB": {"L*": 70, "a*": 0, "b*": -13, "C*": 13}, "sunlight_absorbed_by_an_opaque_piece_percent": 51, "daylight_through_a_10_nm_film_percent": 34, "width_of_hyperbolic_range_eV": 1.07, "absorption_of_a_small_sphere_in_water_um2_per_um3": {"400 to 700 nm": 10, "700 to 1350 nm": 9.7}, "mean_interband_ε2_from_800_to_2500_nm": 7.1}, "ground_state": {"method": "r²SCAN+rVV10", "program": "dft", "energy_above_hull_meV_per_atom": 1, "magnetic_order": "none"}, "notes_on_the_results": {"notes": ["The free electrons' plasma energy is 3.69 eV (4.5 across c and 0.7 along c). The plasmon is given for light polarised across c, where the crystal conducts best. That polarisation's ε₁ first rises through zero at 1.55 eV, but with an ε₂ of 4.8 that is too damped to count as a plasmon. With such a loss a zero counts only if its width is under a fifth of its energy, and this one's is 0.37 eV. The lowest zero that is sharp, or has little loss, is the plasmon at 11.51 eV.", "Up to 8 eV, the mean ε₂ of the transitions between bands has a local peak of 22 at 2.6 eV. For light polarised across c, the ε₂ of the transitions between bands is already over 1 at 0.3 eV, the lowest energy that is looked at, so no onset is given. A clear window, in which it stays under 1 just above the plasmon, is looked for only where the plasmon lies under 5 eV.", "At 633 nm, depending on the polarisation, it reflects 35% across c and 40% along c, a contrast of 6 points by the unrounded values.", "Between 0.5 and 5 eV, a small sphere of it in water absorbs with its most prominent peak at 1.43 eV, where its cross-section for each volume is 22 μm² per μm³ and ε is −3.3 + 4.8i for the polarisation that absorbs most. By 5 eV that cross-section has risen further, to 63. The sphere's plasmon needs ε₁ near −3.5 and a small ε₂.", "From 0.3 eV, the lowest energy that is looked at, to 1.37 eV the crystal is hyperbolic: ε₁ is negative for one polarisation and positive for another, and in both larger in size than ε₂. The loss matters least at 0.96 eV, where ε is −29 + 7.3i across c and 13 + 2.7i along c. Its upper end is set by the negative ε₁, where ε is −4.7 + 4.7i across c."]}, "run_times": {"this_property": ["r²SCAN+rVV10 single point with independent-particle optics (8 atoms, 256 k-points, 78 empty bands): 55 min on 4 vCPUs (Intel Xeon)."]}}